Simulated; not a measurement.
{"material": "Pb(001) on Pt-ended PtCoO₂(0001) (delafossite structure)", "family": "metal films on ceramics with which they would react", "design": {"metal": "Pb(001)", "substrate": "PtCoO2(0001):Pt"}, "interface": "Pb(001) on Pt-ended PtCoO₂(0001) (delafossite structure)", "metal_structure": "fcc", "model": "A clean film on a clean face, at 0 K. It is strained to a common cell with at least six of its atoms to a layer, and never to a smaller one or a multiple of that, even where the two lattices match, so it usually meets the face at many different sites. The work of adhesion is the work to part them, or twice the metal's surface energy if that is less. The contact angle follows from it by the Young–Dupré equation.", "method": "r²SCAN+rVV10 with PAW at 450 eV, in the DFT code. The learned potential PET-MAD searched for the face's reconstruction and the film's placing, and DFT relaxed the lowest that it found, with the ceramic's lower half held and the film's outer layers rigid. There is no dipole correction. Each material's crystal and surface energy, and an insulator's band edges, were calculated once beforehand, and aren't among this design's timed runs.", "check_against_measurements": {"summary": "This method failed its check. On 45 pairs that would react, changes in the work of adhesion were 1.3 J/m² from those of liquid drops, mostly read at second hand, where 0.45 was allowed and predicting none gives 0.94. Under half of the large changes had the right sign. The drops' works were divided by 0.78, for temperature. A real drop lies on the products of its reaction, while this film lies on the unreacted crystal. The angle was not scored, and the height and any barrier are unchecked.", "properties": {}}, "warnings": ["This face's ending names its highest atoms, or an ionic crystal's highest cation, which needn't make up its whole outer plane."], "caution": "Some of these results are doubtful; see the notes after them.", "work_of_adhesion_J_per_m2": 0.93, "work_to_part_J_per_m2": 3.67, "work_to_part_before_sides_relax_J_per_m2": 3.94, "work_to_part_by_PET_MAD_J_per_m2": 2.76, "given_back_as_sides_relax_J_per_m2": {"film": 0.17, "ceramic": 0.1}, "contact_angle_degrees": 0, "metal_surface_energy_J_per_m2": 0.47, "ceramic_surface_energy_mean_of_both_faces_J_per_m2": 2.87, "first_layer_above_highest_ceramic_atom_angstrom": 2.22, "first_layer_to_nearest_ceramic_atom": {"Pb–Pt": {"least_angstrom": 2.65, "mean_angstrom": 2.66, "film_atoms": 7, "film_atoms_near_the_least": 7, "near_means_within_angstrom": 0.35}, "Pb–O": {"least_angstrom": 4.62, "mean_angstrom": 4.63, "film_atoms": 7, "film_atoms_near_the_least": 7, "near_means_within_angstrom": 0.35}, "Pb–Co": {"least_angstrom": 5.37, "mean_angstrom": 5.45, "film_atoms": 7, "film_atoms_near_the_least": 7, "near_means_within_angstrom": 0.35}}, "in_the_top_angstrom_of_a_cell_of_the_bare_face": "1 Pt", "area_angstrom2": 89.0, "film_principal_strains": [0.0539, -0.0171], "angle_as_laid_between_film_shortest_in_plane_bond_and_face_shortest_repeat_degrees": 17.0, "k_mesh": [5, 2, 1], "crystals": ["PtCoO₂ is indexed in R-3m, with a = 2.811 Å, c = 17.763 Å, as DFT relaxed it. It started from the Materials Project's entry mp-19210, which PET-MAD relaxed first."], "structure_relaxed_by_PET_MAD": {"cell_angstrom": [[4.217, 2.435, 0.0], [-11.245, 14.608, 0.0], [0.0, 0.0, 30.862]], "elements": ["Pt", "Pt", "Pt", "Pt", "Pt", "Pt", "Pt", "Pt", "Pt", "Pt", "Pt", "Pt", "Pt", "O", "O", "O", "O", "O", "O", "O", "O", "O", "O", "O", "O", "O", "Co", "Co", "Co", "Co", "Co", "Co", "Co", "Co", "Co", "Co", "Co", "Co", "Co", "O", "O", "O", "O", "O", "O", "O", "O", "O", "O", "O", "O", "O", "Pt", "Pt", "Pt", "Pt", "Pt", "Pt", "Pt", "Pt", "Pt", "Pt", "Pt", "Pt", "Pt", "O", "O", "O", "O", "O", "O", "O", "O", "O", "O", "O", "O", "O", "Co", "Co", "Co", "Co", "Co", "Co", "Co", "Co", "Co", "Co", "Co", "Co", "Co", "O", "O", "O", "O", "O", "O", "O", "O", "O", "O", "O", "O", "O", "Pb", "Pb", "Pb", "Pb", "Pb", "Pb", "Pb", "Pb", "Pb", "Pb", "Pb", "Pb", "Pb", "Pb", "Pb", "Pb", "Pb", "Pb", "Pb", "Pb", "Pb", "Pb", "Pb", "Pb", "Pb", "Pb", "Pb", "Pb"], "positions_angstrom": [[-7.063, 13.801, 15.499], [-5.613, 11.377, 15.468], [-8.415, 11.345, 15.506], [-4.237, 8.917, 15.47], [-2.814, 11.341, 15.518], [-2.804, 6.5, 15.462], [-1.403, 8.919, 15.526], [-1.428, 4.052, 15.469], [-0.008, 6.502, 15.526], [0.011, 1.631, 15.466], [1.384, 4.071, 15.521], [-9.858, 13.77, 15.493], [2.802, 1.653, 15.509], [-7.039, 13.795, 13.301], [-5.612, 11.372, 13.294], [-8.427, 11.365, 13.3], [-4.228, 8.924, 13.292], [-2.812, 11.362, 13.298], [-2.8, 6.502, 13.291], [-1.403, 8.929, 13.297], [-1.417, 4.054, 13.292], [0.001, 6.497, 13.297], [0.012, 1.631, 13.294], [1.403, 4.061, 13.298], [-9.85, 13.792, 13.3], [-8.43, 16.239, 13.3], [-8.439, 14.61, 12.352], [-7.029, 12.178, 12.348], [-5.626, 14.608, 12.352], [-5.625, 9.742, 12.347], [-4.213, 12.178, 12.346], [-4.218, 7.306, 12.345], [-2.814, 9.74, 12.35], [-2.813, 4.872, 12.344], [-1.402, 7.309, 12.344], [-1.407, 2.436, 12.346], [-0.003, 4.871, 12.349], [-11.245, 14.61, 12.347], [1.409, 2.44, 12.346], [-8.437, 12.987, 11.381], [-7.025, 10.556, 11.377], [-5.621, 12.988, 11.379], [-5.625, 8.118, 11.378], [-4.217, 10.553, 11.379], [-4.214, 5.685, 11.375], [-2.811, 8.119, 11.377], [1.404, 5.682, 11.378], [-1.405, 5.684, 11.377], [2.815, 3.25, 11.377], [0.0, 3.249, 11.378], [-7.031, 15.42, 11.381], [1.407, 0.815, 11.379], [-8.434, 12.985, 9.377], [-7.028, 10.55, 9.377], [-5.623, 12.985, 9.377], [-5.623, 8.116, 9.377], [-4.217, 10.55, 9.377], [-4.217, 5.681, 9.377], [-2.811, 8.116, 9.377], [1.406, 5.681, 9.377], [-1.406, 5.681, 9.377], [2.811, 3.246, 9.377], [-0.0, 3.246, 9.377], [-7.028, 15.42, 9.377], [1.406, 0.812, 9.377], [-8.431, 12.982, 7.394], [-7.025, 10.547, 7.394], [-5.619, 12.982, 7.394], [-5.619, 8.112, 7.394], [-4.214, 10.547, 7.394], [-4.214, 5.678, 7.394], [-2.808, 8.112, 7.394], [1.409, 5.678, 7.394], [-1.402, 5.678, 7.394], [2.815, 3.243, 7.394], [0.003, 3.243, 7.394], [-7.025, 15.416, 7.394], [-9.836, 15.416, 7.394], [-7.024, 13.793, 6.388], [-5.619, 11.358, 6.388], [-8.43, 11.358, 6.388], [-4.213, 8.923, 6.388], [-2.807, 11.358, 6.388], [-2.807, 6.489, 6.388], [-1.402, 8.923, 6.388], [-1.402, 4.054, 6.388], [0.004, 6.489, 6.388], [0.004, 1.619, 6.388], [1.41, 4.054, 6.388], [-9.836, 13.793, 6.388], [-8.43, 16.228, 6.388], [-8.43, 14.604, 5.5], [-7.024, 12.169, 5.5], [-5.619, 14.604, 5.5], [-5.619, 9.735, 5.5], [-4.213, 12.169, 5.5], [-4.213, 7.3, 5.5], [-2.807, 9.735, 5.5], [-2.807, 4.865, 5.5], [-1.402, 7.3, 5.5], [-1.402, 2.431, 5.5], [0.004, 4.865, 5.5], [-11.241, 14.604, 5.5], [1.41, 2.431, 5.5], [-2.984, 9.507, 17.758], [0.234, 8.242, 17.762], [-5.661, 13.952, 17.799], [-2.405, 12.897, 17.769], [-8.302, 18.208, 17.764], [-4.756, 17.287, 17.791], [-7.31, 21.868, 17.758], [-0.902, 10.585, 20.383], [-1.72, 7.094, 20.385], [-3.509, 15.098, 20.438], [-4.329, 11.611, 20.401], [-6.139, 19.62, 20.396], [-6.93, 16.157, 20.43], [-9.534, 20.667, 20.38], [-3.028, 9.369, 22.885], [0.385, 8.326, 22.885], [-5.639, 13.891, 22.885], [-2.225, 12.847, 22.885], [-8.249, 18.412, 22.885], [-4.836, 17.369, 22.885], [-7.446, 21.891, 22.885], [-0.92, 10.587, 25.362], [-1.723, 7.108, 25.362], [-3.53, 15.108, 25.362], [-4.334, 11.63, 25.362], [-6.141, 19.63, 25.362], [-6.944, 16.152, 25.362], [-9.555, 20.673, 25.362]]}, "structure_relaxed_by_DFT": {"cell_angstrom": [[4.217, 2.435, 0.0], [-11.245, 14.608, 0.0], [0.0, 0.0, 30.862]], "elements": ["Pt", "Pt", "Pt", "Pt", "Pt", "Pt", "Pt", "Pt", "Pt", "Pt", "Pt", "Pt", "Pt", "O", "O", "O", "O", "O", "O", "O", "O", "O", "O", "O", "O", "O", "Co", "Co", "Co", "Co", "Co", "Co", "Co", "Co", "Co", "Co", "Co", "Co", "Co", "O", "O", "O", "O", "O", "O", "O", "O", "O", "O", "O", "O", "O", "Pt", "Pt", "Pt", "Pt", "Pt", "Pt", "Pt", "Pt", "Pt", "Pt", "Pt", "Pt", "Pt", "O", "O", "O", "O", "O", "O", "O", "O", "O", "O", "O", "O", "O", "Co", "Co", "Co", "Co", "Co", "Co", "Co", "Co", "Co", "Co", "Co", "Co", "Co", "O", "O", "O", "O", "O", "O", "O", "O", "O", "O", "O", "O", "O", "Pb", "Pb", "Pb", "Pb", "Pb", "Pb", "Pb", "Pb", "Pb", "Pb", "Pb", "Pb", "Pb", "Pb", "Pb", "Pb", "Pb", "Pb", "Pb", "Pb", "Pb", "Pb", "Pb", "Pb", "Pb", "Pb", "Pb", "Pb"], "positions_angstrom": [[-7.071, 13.807, 15.482], [-5.6, 11.374, 15.448], [-8.399, 11.334, 15.489], [-4.225, 8.914, 15.446], [-2.799, 11.331, 15.496], [-2.798, 6.5, 15.441], [-1.398, 8.92, 15.501], [-1.422, 4.058, 15.446], [-0.003, 6.501, 15.502], [0.016, 1.638, 15.446], [1.386, 4.082, 15.497], [-9.857, 13.759, 15.479], [2.801, 1.665, 15.49], [-7.041, 13.792, 13.314], [-5.611, 11.373, 13.301], [-8.427, 11.363, 13.314], [-4.23, 8.922, 13.299], [-2.812, 11.362, 13.311], [-2.8, 6.502, 13.297], [-1.404, 8.928, 13.311], [-1.419, 4.053, 13.299], [-0.001, 6.497, 13.311], [0.012, 1.632, 13.3], [1.403, 4.061, 13.311], [-9.853, 13.791, 13.312], [-8.433, 16.24, 13.313], [-8.44, 14.609, 12.359], [-7.029, 12.177, 12.353], [-5.627, 14.607, 12.359], [-5.626, 9.741, 12.351], [-4.213, 12.178, 12.35], [-4.219, 7.305, 12.349], [-2.814, 9.739, 12.354], [-2.814, 4.872, 12.349], [-1.402, 7.309, 12.349], [-1.408, 2.435, 12.35], [-0.003, 4.871, 12.355], [-11.246, 14.61, 12.353], [1.409, 2.44, 12.35], [-8.439, 12.986, 11.384], [-7.027, 10.556, 11.378], [-5.622, 12.988, 11.38], [-5.627, 8.117, 11.38], [-4.217, 10.552, 11.38], [-4.215, 5.685, 11.376], [-2.812, 8.119, 11.378], [1.402, 5.681, 11.38], [-1.406, 5.683, 11.378], [2.814, 3.249, 11.378], [-0.001, 3.249, 11.379], [-7.032, 15.418, 11.384], [1.406, 0.814, 11.38], [-8.434, 12.985, 9.377], [-7.028, 10.55, 9.377], [-5.623, 12.985, 9.377], [-5.623, 8.116, 9.377], [-4.217, 10.55, 9.377], [-4.217, 5.681, 9.377], [-2.811, 8.116, 9.377], [1.406, 5.681, 9.377], [-1.406, 5.681, 9.377], [2.811, 3.246, 9.377], [0.0, 3.246, 9.377], [-7.028, 15.42, 9.377], [1.406, 0.812, 9.377], [-8.431, 12.982, 7.394], [-7.025, 10.547, 7.394], [-5.619, 12.982, 7.394], [-5.619, 8.112, 7.394], [-4.214, 10.547, 7.394], [-4.214, 5.678, 7.394], [-2.808, 8.112, 7.394], [1.409, 5.678, 7.394], [-1.402, 5.678, 7.394], [2.815, 3.243, 7.394], [0.003, 3.243, 7.394], [-7.025, 15.416, 7.394], [-9.836, 15.416, 7.394], [-7.024, 13.793, 6.388], [-5.619, 11.358, 6.388], [-8.43, 11.358, 6.388], [-4.213, 8.923, 6.388], [-2.807, 11.358, 6.388], [-2.807, 6.489, 6.388], [-1.402, 8.923, 6.388], [-1.402, 4.054, 6.388], [0.004, 6.489, 6.388], [0.004, 1.619, 6.388], [1.41, 4.054, 6.388], [-9.836, 13.793, 6.388], [-8.43, 16.228, 6.388], [-8.43, 14.604, 5.5], [-7.024, 12.169, 5.5], [-5.619, 14.604, 5.5], [-5.619, 9.735, 5.5], [-4.213, 12.169, 5.5], [-4.213, 7.3, 5.5], [-2.807, 9.735, 5.5], [-2.807, 4.865, 5.5], [-1.402, 7.3, 5.5], [-1.402, 2.431, 5.5], [0.004, 4.865, 5.5], [-11.241, 14.604, 5.5], [1.41, 2.431, 5.5], [-2.992, 9.534, 17.714], [0.227, 8.243, 17.707], [-5.657, 13.997, 17.754], [-2.454, 12.935, 17.714], [-8.291, 18.165, 17.712], [-4.72, 17.275, 17.748], [-7.29, 21.849, 17.714], [-0.946, 10.56, 20.293], [-1.685, 7.121, 20.288], [-3.517, 15.092, 20.362], [-4.298, 11.622, 20.31], [-6.117, 19.655, 20.308], [-6.95, 16.164, 20.351], [-9.585, 20.655, 20.288], [-3.026, 9.366, 22.735], [0.387, 8.322, 22.735], [-5.637, 13.887, 22.735], [-2.223, 12.844, 22.735], [-8.248, 18.409, 22.735], [-4.834, 17.365, 22.735], [-7.444, 21.887, 22.735], [-0.918, 10.583, 25.212], [-1.721, 7.105, 25.212], [-3.528, 15.104, 25.212], [-4.332, 11.626, 25.212], [-6.139, 19.626, 25.212], [-6.942, 16.148, 25.212], [-9.553, 20.67, 25.212]]}, "work_of_adhesion_is_capped": "The calculated work to part is larger than the metal's own work of cohesion, so the work of adhesion is the latter. The work to part is the interface's, and a margin of under about 0.1 J/m² doesn't settle which would break first.", "notes_on_the_results": {"known_limit": "There is no Hubbard U, and no spin unless the metal is a magnet, so the oxide's metal ions at the cut face may be poorly described. ", "warnings": ["By PET-MAD's energies of known phases, these two would react, by 0.12 eV an atom. This is their contact before any new phase has grown."]}, "run_times": ["search of a film's placings with PET-MAD (132 atoms): 41 s on 16 vCPUs (Intel Xeon).", "r²SCAN+rVV10 relaxation of a slab, 5 runs (28 to 132 atoms): 125 to 609 s each on 16 vCPUs (Intel Xeon)."]}